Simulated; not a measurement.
{"formula": "LaAu2Al4", "space_group": "Pnma", "property": "Mössbauer parameters", "of": {"nucleus": "197Au"}, "method": {"name": "r²SCAN", "program": "dft", "known_error": "Those of linear gold(I) were 11 to 38% too small, and those of square-planar gold(III) up to 1.9 mm/s off, most of all where the measured one is near zero."}, "notes": ["Spin–orbit coupling is left out, which can move the gradients at and beside Au. In our tests it moved some heavy elements' by next to nothing, and Bi's in Bi₂Se₃ by over half.", "The line was fitted to shifts from −1.47 to +2.45 mm/s, so one outside that range may be further off."], "caution": "Some of these results are doubtful; see the notes after them.", "values": {"sites": {"Au1": {"isomer_shift_mm_per_s": null, "quadrupole_splitting_mm_per_s": 0.55, "Vzz_1e21_V_per_m2": 5.15, "asymmetry": 0.12, "Vzz_axis": "towards a neighbouring Al"}, "Au2": {"isomer_shift_mm_per_s": null, "quadrupole_splitting_mm_per_s": 0.94, "Vzz_1e21_V_per_m2": 8.75, "asymmetry": 0.32, "Vzz_axis": "towards a neighbouring Al"}}}, "structure": {"cell": {"a": 17.45, "b": 4.423, "c": 6.913}, "sites": [["La", "4c", 0.1379, 0.25, 0.0074], ["Au", "4c", 0.2158, 0.25, 0.5264], ["Au", "4c", 0.4642, 0.25, 0.7518], ["Al", "4c", 0.0681, 0.25, 0.4796], ["Al", "4c", 0.3087, 0.25, 0.2218], ["Al", "4c", 0.316, 0.25, 0.826], ["Al", "4c", 0.4649, 0.25, 0.3352]], "relaxed_in": "r²SCAN", "starting_structure": "a calculated one from the Alexandria database"}, "ground_state": {"method": "r²SCAN", "program": "dft", "energy_above_hull_meV_per_atom": 53, "magnetic_order": "none"}, "notes_on_the_results": {"notes": ["The parameters are for atoms at rest. Velocities are for the γ ray of 77.3 keV. The splitting has the sign of eQVzz, for the ground level's tabulated quadrupole moment Q of +547 mb (Stone, IAEA, INDC(NDS)-0833, 2021). A site's number counts its element's sites in the structure's order.", "At Au1 the isomer shift comes out as +4.42 mm/s.", "At Au1, a coarser mesh of k-points changes the quadrupole splitting by 0.06 mm/s.", "At Au2 the isomer shift comes out as +4.47 mm/s.", "At Au2, a coarser mesh of k-points changes the quadrupole splitting by 0.05 mm/s.", "By Löwdin's projections in the DFT code, Au1's d orbitals hold 9.49 electrons, and dxy + dx²−y² − (dxz + dyz)/2 − dz² is −0.01, with z along the axis of Vzz; Au2's d orbitals hold 9.49 electrons, and dxy + dx²−y² − (dxz + dyz)/2 − dz² is −0.04, with z along the axis of Vzz. These counts move charge from anions to cations, so they compare only between sites with like neighbours, and to about 0.03 electron. A positive imbalance makes Vzz more positive, but uneven p orbitals, which aren't counted, often outweigh it.", "The isomer shift is against a source in Pt, from the density at the nucleus by a straight line that is fitted to the measured shifts of 12 sites. It misses those by nearly a fifth of their range, so the shift isn't given as a value."]}, "run_times": {"this_property": ["r²SCAN single point with electric field gradients (28 atoms, 192 k-points): 3.5 min on 4 vCPUs (Intel Xeon).", "r²SCAN single point with electric field gradients on a coarser k-mesh as a check (28 atoms, 100 k-points): 58 s on 4 vCPUs (Intel Xeon).", "r²SCAN single point (28 atoms, 160 k-points): 31 s on 16 vCPUs (Intel Xeon).", "Together these used 26 vCPU-minutes."]}}